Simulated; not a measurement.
{"formula": "Ca4AuInPb2", "space_group": "R-3m", "property": "orbital make-up of the electronic states", "method": {"name": "r²SCAN, with Löwdin's projections of the states", "program": "our DFT code", "known_error": "In our tests on 61 crystals, our DFT code and VASP agreed within 0.05 eV on a centre and 1 point on a share nine times in ten, but another choice of orbitals often changes a share by 10 to 60% of itself, and typically moves a centre by 0.1 eV, or by 0.3 for an early metal's d and 0.7 for a metal's p."}, "notes": ["Our DFT code projects the states on free atoms' orbitals, made orthogonal by Löwdin's method, and our own script averages over energy, so counts and shares are approximate.", "A shell's centre is the mean energy of the middle 80% of its filled states, over all its element's atoms, and its marks are the means around their 10% and 90% points. Its count includes its share of the bonds, so a formally empty shell has one too.", "Energies are from the Fermi level, and states are counted down to −12 eV, or −17 for In 5s, In 5p, Pb 6s and Pb 6p. A shell may have gaps between its marks, so its centre is a mean and needn't be a level. Weight in a distant band can pull a mark far out, and the centre too.", "Densities of states are of both spins, and are converged to about 5%, except beside narrow peaks and in dips. Those at the Fermi level are averaged over about 0.1 eV, so beside a steep edge they take in its tail.", "The rest of the states lies in shells that aren't named, such as most elements' outer s, or in no orbital, as between the atoms. Most metals' empty p shells aren't projected on, so their neighbours' counts and shares take in part of that weight.", "The empty d shell of Ca is projected on for the shares, and not for the counts.", "The d shell of Ca is wide enough to take in part of the neighbours' states, so its weight at the Fermi level can be too high.", "These states are calculated without spin–orbit coupling, which would split Au 5d, In 5p and Pb 6p."], "caution": "The crystal's structure or ground state is in some doubt; see the notes after the results.", "values": {"filled_shells": {"Au 5d": {"electrons_per_atom": 9.9, "centre_eV": -4.52, "lower_mark_eV": -4.7, "upper_mark_eV": -4.4}, "In 5s": {"electrons_per_atom": 1.7, "centre_eV": -5.31, "lower_mark_eV": -6.3, "upper_mark_eV": -1.0}, "In 5p": {"electrons_per_atom": 2.3, "centre_eV": -2.21, "lower_mark_eV": -5.7, "upper_mark_eV": -1.1}, "Pb 6s": {"electrons_per_atom": 1.8, "centre_eV": -8.84, "lower_mark_eV": -9.3, "upper_mark_eV": -6.0}, "Pb 6p": {"electrons_per_atom": 3.8, "centre_eV": -1.87, "lower_mark_eV": -4.4, "upper_mark_eV": -0.7}}, "states_at_the_fermi_level_per_eV_per_atom": 0.12, "mean_states_per_eV_per_atom_in_ranges_from_the_fermi_level": {"−1.5 to 0 eV": 0.42, "−0.3 to 0 eV": 0.12, "0 to 0.3 eV": 0.4, "0 to 1.5 eV": 0.53}, "shares_at_the_fermi_level_percent": {"Ca 3d": 39, "In 5p": 19, "Pb 6p": 19, "In 5s": 3, "Pb 6s": 2, "Au 5d": 1, "the rest": 17}, "states_at_the_fermi_level_per_eV_per_atom_of_its_element": {"Ca 3d": 0.094, "Au 5d": 0.007, "In 5s": 0.03, "In 5p": 0.19, "Pb 6s": 0.012, "Pb 6p": 0.091}}, "structure": {"cell": {"a": 5.409, "c": 26.416}, "sites": [["Ca", "6c", 0, 0, 0.1188], ["Ca", "6c", 0, 0, 0.3702], ["Au", "3a", 0, 0, 0], ["In", "3b", 0, 0, 0.5], ["Pb", "6c", 0, 0, 0.2458]], "relaxed_in": "r²SCAN", "starting_structure": "a calculated one from the Alexandria database"}, "ground_state": {"method": "r²SCAN", "program": "our DFT code", "energy_above_hull_meV_per_atom": 22, "magnetic_order": "none"}, "notes_on_the_results": {"notes": ["Within 1.5 eV of the Fermi level the density of states, per eV and atom and averaged over about 0.1 eV, is highest (0.79) at the upper end of that range. Within 1.5 eV of the Fermi level it is lowest (0.057) at −0.05 eV.", "The remaining notes are on the crystal's structure and ground state.", "The ground state's bands, in r²SCAN, touch or overlap only slightly, and that functional can close a real gap.", "Spin–orbit coupling takes the ground state's density of states at the Fermi level from 0.12 to 0.15 per eV per atom."]}, "run_times": {"this_property": ["Our DFT code, r²SCAN single point with density of states, 2 runs (8 atoms, 8×8×8 k-mesh, 14×14×14 k-mesh for the density of states): 34 to 53 s each on 16 vCPUs (Intel Xeon).", "Of these, the runs added for the analysis of the shells (methods run: r²SCAN) used 14 vCPU-minutes.", "Of these, the runs added for the analysis of the Fermi level (methods run: r²SCAN) used 9.1 vCPU-minutes.", "A calculation may also rest on runs that weren't added for it."]}}